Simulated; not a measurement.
{"formula": "Cs2AuICl6", "space_group": "I4/mmm", "property": "orbital make-up of the electronic states", "method": {"name": "r²SCAN+rVV10, with Löwdin's projections of the states", "program": "our DFT code", "known_error": "In our tests on 61 crystals, our DFT code and VASP agreed within 0.05 eV on a centre and 1 point on a share nine times in ten, but another choice of orbitals often changes a share by 10 to 60% of itself, and typically moves a centre by 0.1 eV, or by 0.3 for an early metal's d and 0.7 for a metal's p."}, "notes": ["Our DFT code projects the states on free atoms' orbitals, made orthogonal by Löwdin's method, and our own script averages over energy, so counts and shares are approximate.", "A shell's centre is the mean energy of the middle 80% of its filled states, over all its element's atoms, and its marks are the means around their 10% and 90% points. Its count includes its share of the bonds, so a formally empty shell has one too.", "Energies are from the valence-band top, and states are counted down to −12 eV, or −17 for Cs 5p, I 5p and Cl 3p. A shell may have gaps between its marks, so its centre is a mean and needn't be a level. Weight in a distant band can pull a mark far out, and the centre too.", "The shares of the highest filled and the lowest empty state are means over any states that are degenerate with them. Those within 0.3 eV can differ, since a flatter band nearby can outweigh that state.", "The rest of the states lies in shells that aren't named, such as most elements' outer s, or in no orbital, as between the atoms. Most metals' empty p shells aren't projected on, so their neighbours' counts and shares take in part of that weight.", "The empty d shell of Cs isn't projected on, so the other atoms' shares take in part of that weight.", "These states are calculated without spin–orbit coupling, which would split Au 5d, Cs 5p and I 5p, and could mix or swap the make-up of the band edges.", "The remaining notes are on the crystal's structure and ground state.", "The ground state's two gaps alone don't show whether spin–orbit coupling has inverted the bands.", "With spin–orbit coupling a gap in r²SCAN+rVV10 is usually too narrow, unless the bands are inverted, so it needn't be nearer the real one than the gap without."], "caution": "The crystal's structure or ground state is in some doubt; see the notes after the results.", "structure": {"cell": {"a": 7.567, "c": 11.327}, "sites": [["Cs", "4d", 0, 0.5, 0.25], ["Au", "2a", 0, 0, 0], ["I", "2b", 0, 0, 0.5], ["Cl", "4e", 0, 0, 0.2052], ["Cl", "8h", 0.2578, 0.2578, 0]], "relaxed_in": "r²SCAN+rVV10", "starting_structure": "a calculated one from the Alexandria database"}, "values": {"filled_shells": {"Cs 5p": {"electrons_per_atom": 6.0, "centre_eV": -8.32, "lower_mark_eV": -8.4, "upper_mark_eV": -8.3}, "Au 5d": {"electrons_per_atom": 9.4, "centre_eV": -3.49, "lower_mark_eV": -5.4, "upper_mark_eV": -1.7}, "I 5p": {"electrons_per_atom": 4.2, "centre_eV": null, "lower_mark_eV": null, "upper_mark_eV": -1.4}, "Cl 3p": {"electrons_per_atom": 5.5, "centre_eV": -3.49, "lower_mark_eV": -5.8, "upper_mark_eV": -2.0}}, "shares_within_0.3_eV_of_the_valence_band_top_percent": {"Cl 3p": 48, "Au 5d": 29, "I 5p": 10, "the rest": 13}, "shares_within_0.3_eV_of_the_conduction_band_bottom_percent": {"I 5p": 49, "Cl 3p": 42, "Au 5d": 2, "the rest": 7}, "shares_of_the_highest_filled_state_percent": {"Cl 3p": 51, "Au 5d": 33, "I 5p": 5, "the rest": 12}, "shares_of_the_lowest_empty_state_percent": {"I 5p": 52, "Cl 3p": 40, "the rest": 8}}, "ground_state": {"method": "r²SCAN+rVV10", "program": "our DFT code", "energy_above_hull_meV_per_atom": 72, "magnetic_order": "none"}, "notes_on_the_results": {"notes": ["Part of I 5p lies far down, among the s bands, which pull its lower mark down to −9.0 eV, and can pull its centre too, which comes out at −4.44 eV, so neither is given as a value.", "The highest energy at which Cs 5p holds most of the states is −8.26 eV, and the next band begins 1.30 eV above that.", "The remaining notes are on the crystal's structure and ground state.", "In r²SCAN+rVV10, a gap as narrow as this crystal's is often half the real one, or less."]}, "run_times": {"this_property": ["Our DFT code, r²SCAN+rVV10 single point with density of states (10 atoms, 5×5×5 k-mesh, 10×10×10 k-mesh for the density of states): 23 s on 16 vCPUs (Intel Xeon)."]}}